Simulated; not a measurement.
{"formula": "Ca2GaAlO5", "space_group": "Ima2", "property": "electronic permittivity and Born charges", "method": {"name": "HSE06 perturbation theory, with the ions held, on the structure from r²SCAN", "program": "dft", "known_error": "In our tests of HSE06 on 19 crystals without moments, the electronic permittivity was typically 2% from the measured one, and at worst 35% too low."}, "notes": ["The indices and the reflectance, at normal incidence, hold well below the gap and above the vibrations, and the polarisability is by Clausius and Mossotti's relation. A single permittivity is a mean over directions, and the single index and the reflectance follow from the mean electronic permittivity. The principal indices are listed lowest first, and the birefringence is their spread.", "Tensors have x along a and y in the plane of a and b, and a Born tensor is that of the atom at its site's listed position, with a row for each direction of the field. An element's sites are numbered in the structure's order.", "The structure's stability wasn't tested in HSE06.", "The remaining notes are on the crystal's structure and ground state.", "The gap in r²SCAN is typically 20 to 30% too narrow, by our tests."], "caution": "Some of these results are doubtful; see the notes after them.", "structure": {"cell": {"a": 14.725, "b": 5.388, "c": 5.236}, "sites": [["Ca", "8c", 0.1056, 0.0222, 0], ["Ga", "4b", 0.25, 0.5685, 0.0443], ["Al", "4a", 0, 0, 0.4926], ["O", "4b", 0.25, 0.6117, 0.4026], ["O", "8c", 0.0095, 0.7475, 0.2435], ["O", "8c", 0.1375, 0.0549, 0.4733]], "relaxed_in": "r²SCAN", "starting_structure": "a calculated one from the Open Quantum Materials Database"}, "values": {"electronic_permittivity": 3.28, "refractive_index": 1.81, "principal_refractive_indices": [1.792, 1.797, 1.843], "birefringence": 0.051, "reflectance_below_the_gap": 0.083, "electronic_polarisability_Å3_per_formula_unit": 10.7, "electronic_permittivity_tensor": [[3.4, 0, 0], [0, 3.21, 0], [0, 0, 3.23]], "born_charges_e": [{"site": "Ca", "mean": 2.38, "tensor": [[2.34, 0.04, -0.04], [-0.08, 2.45, 0.01], [-0.1, 0.04, 2.35]]}, {"site": "Ga", "mean": 2.68, "tensor": [[2.98, 0, 0], [0, 2.4, 0.08], [0, -0.21, 2.67]]}, {"site": "Al", "mean": 3.07, "tensor": [[3.23, 0.24, 0], [-0.11, 3.03, 0], [0, 0, 2.96]]}, {"site": "O1", "mean": -2.08, "tensor": [[-2.0, 0, 0], [0, -1.92, -0.36], [0, -0.38, -2.3]]}, {"site": "O2", "mean": -2.16, "tensor": [[-1.89, 0, 0], [0.01, -2.34, -0.2], [0.01, -0.22, -2.26]]}, {"site": "O3", "mean": -2.06, "tensor": [[-2.56, 0.22, -0.1], [0.34, -1.86, 0.06], [-0.12, 0.01, -1.76]]}]}, "ground_state": {"method": "r²SCAN", "program": "dft", "energy_above_hull_meV_per_atom": 0, "magnetic_order": "none"}, "notes_on_the_results": {"notes": ["Those differ slightly, which adds to the error of any difference between the runs, and can by itself fail a check.", "The field's k-mesh was a little too coarse. So HSE06's response is corrected by two thirds of the change that r²SCAN shows from that mesh to a converged one, since HSE06's electronic permittivity changed by about that share in our tests. Uncorrected, the mean electronic permittivity is 3.26."]}, "run_times": {"this_property": ["HSE06 single point (18 atoms, 15 k-points): 8 s on 16 vCPUs (AMD EPYC).", "HSE06 DFPT permittivity and Born charges with their ground state (18 atoms, 15 k-points): 5.9 min on 16 vCPUs (AMD EPYC).", "r²SCAN DFPT permittivity and Born charges with their ground state (18 atoms, 15 k-points): 73 s on 4 vCPUs (AMD EPYC).", "r²SCAN DFPT permittivity and Born charges with their ground state (18 atoms, 72 k-points, further k-points of its own for the field's response): 12 s on 16 vCPUs (AMD EPYC).", "Together these used 1.7 vCPU-hours."]}}